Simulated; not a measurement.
{"formula": "C11H11Cl4N3OPd", "space_group": "P-1", "property": "refractive index and optical absorption", "method": {"name": "r²SCAN+rVV10 by independent particles, moved to HSE06's gap, without excitons, local fields, phonons or spin–orbit coupling", "program": "dft", "known_error": "In our tests on three crystals of molecules or rare-gas atoms the refractive index was 6 to 9% too high, partly because their relaxed cells are denser than the measured ones."}, "notes": ["If this gap lies between the filled and the empty d levels of Pd, excitations within that shell can absorb light far below it.", "The onsets rest on HSE06's gap, which is too narrow in such crystals, and leave out excitons, which lower a real edge and so take back much of that error, or reverse it. In our two tests, that gap lay 0.3 and 0.4 eV above the measured edge of absorption.", "Coordinates of k are in the reciprocal axes of the conventional cell."], "caution": "Some of these results are doubtful; see the notes after them.", "values": {"refractive_index_at_long_wavelengths": 1.9, "electronic_permittivity": 3.61, "refractive_index_at_589_nm": 1.98, "refractive_index_at_589_nm_by_polarisation": {"at 29° from a": 1.69, "at 30° from b": 2.09, "at 53° from c": 2.12}, "birefringence_at_long_wavelengths": 0.385, "birefringence_at_589_nm": 0.43, "abbe_number": 12, "onset_of_direct_absorption_at_1_per_μm_eV": 2.87, "onset_above_band_gap_eV": 0.04, "onset_of_direct_absorption_at_10_per_μm_eV": 4.13, "direct_absorption_at_589_nm_per_μm": 0, "efficiency_of_an_ideal_solar_cell_0.5_μm_thick_by_direct_absorption_percent": 5.8}, "structure": {"cell": {"a": 6.827, "b": 8.078, "c": 13.589, "alpha": 103.35, "beta": 93.06, "gamma": 105.91}, "sites": [["Pd", "2i", 0.0329, 0.3119, 0.2658], ["C", "2i", 0.1668, 0.3215, 0.9514], ["C", "2i", 0.224, 0.9734, 0.4881], ["C", "2i", 0.2343, 0.4886, 0.017], ["C", "2i", 0.3008, 0.7996, 0.5932], ["C", "2i", 0.3198, 0.1268, 0.5615], ["C", "2i", 0.3256, 0.2046, 0.0659], ["C", "2i", 0.3476, 0.514, 0.1106], ["C", "2i", 0.4001, 0.9488, 0.6696], ["C", "2i", 0.409, 0.1165, 0.6547], ["C", "2i", 0.393, 0.3697, 0.1356], ["C", "2i", 0.4223, 0.7027, 0.1747], ["O", "2i", 0.4195, 0.8248, 0.1367], ["N", "2i", 0.2152, 0.1862, 0.9779], ["N", "2i", 0.2154, 0.8144, 0.5056], ["N", "2i", 0.5024, 0.2753, 0.726], ["H", "2i", 0.0789, 0.2907, 0.8773], ["H", "2i", 0.1453, 0.7023, 0.448], ["H", "2i", 0.1727, 0.0617, 0.9267], ["H", "2i", 0.1546, 0.972, 0.414], ["H", "2i", 0.2036, 0.6002, -0.0052], ["H", "2i", 0.2915, 0.666, 0.5981], ["H", "2i", 0.3259, 0.254, 0.5463], ["H", "2i", 0.3576, 0.0866, 0.0783], ["H", "2i", 0.4691, 0.9352, 0.7393], ["H", "2i", 0.4749, 0.6142, 0.301], ["H", "2i", 0.4878, 0.3817, 0.2048], ["Cl", "2i", 0.041, 0.4171, 0.7081], ["Cl", "2i", 0.0833, 0.0349, 0.2439], ["Cl", "2i", 0.2005, 0.7971, 0.88], ["Cl", "2i", 0.2893, 0.4277, 0.4035]], "relaxed_in": "r²SCAN+rVV10", "starting_structure": "a measured one from the Crystallography Open Database"}, "ground_state": {"method": "r²SCAN+rVV10", "program": "dft", "energy_above_hull_meV_per_atom": 201, "magnetic_order": "none"}, "notes_on_the_results": {"notes": ["Every transition is moved up by 1.12 eV, which makes the least direct gap 2.85 eV, as in HSE06. The band gap in HSE06 is 2.82 eV, and without phonons nothing is absorbed between the two.", "The transition across r²SCAN+rVV10's least direct gap, at a point near k = (0.29, 0.36, 0.14), is weak: its Kane energy 2|p|²/m is 0.04 eV, as a mean over polarisations. That is summed over the 2 transitions within about 0.03 eV of the lowest. The first transition at that point whose mean Kane energy is 1 eV or more lies 2.95 eV higher.", "Some polarisation reaches 1 per μm at 2.85 eV, and at 2.98 eV all of them do, a spread of 0.12 eV. The first polarisation lies at 41° from c and the last at 51° from b, 87° apart.", "Up to 10 eV, the mean ε₂, smoothed by 0.1 eV, has 6 peaks, of which the lowest in energy and the most prominent are 0.67 at 3.1 eV, 3.3 at 4.6 eV, 4.6 at 5.8 eV and 2.1 at 8.8 eV.", "Sunlight (AM1.5G) offers 2.9 mA/cm² above the band gap of 2.82 eV, of which a film 500 nm thick on a mirror, with no reflection at its front, absorbs 2.5. With only the radiative loss of a perfect absorber with that gap, a film's efficiency would be 5.8%.", "Spin–orbit coupling, which is left out, narrows the band gap by 0.08 eV, and may move the onsets by as much.", "The remaining notes are on the crystal's structure and ground state.", "In our tests on crystals of molecules, so narrow a gap in r²SCAN+rVV10 was typically 25 to 40% narrower than HSE06's."]}, "run_times": {"this_property": ["HSE06 single point with band energies (62 atoms, 18 k-points, bands at 10 k-points): 62 s on 32 vCPUs (Intel Xeon).", "r²SCAN+rVV10 single point with independent-particle optics (62 atoms, 24 k-points, 12-point k-mesh for the optics, 293 bands, k·p interpolation between the k-points): 50 s on 16 vCPUs (Intel Xeon).", "r²SCAN+rVV10 single point with independent-particle optics (62 atoms, 24 k-points, 1 k-point for the optics, 93 empty bands): 48 s on 16 vCPUs (Intel Xeon).", "Together these used 59 vCPU-minutes."]}}